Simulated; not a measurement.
{"subject": "Diffusion of one Fe adatom on TiN(111), with a full layer of NH in the places of the next N", "series": ["Adatoms on TiN(111), with a full layer of NH in the places of the next N, in which the adatom changes"], "substrate": "The cell has Ti₄₈H₁₂N₄₈O₁₂ and one adatom, in 10.35 × 10.35 Å at 120°, and is 25.9 Å high. The slab was cut from the bulk crystal, with 7 atomic layers, of which 4 are Ti. The lowest 3 are held at the bulk's places. A held layer of O covers its back. Its lattice constants are r²SCAN+rVV10's. The full, ordered layer is an idealised ending. The clean slab was relaxed in each semilocal method, also from one random shake, which found nothing lower by over 0.02 eV.", "method": {"r²SCAN+rVV10": "Plane-wave PAW in the DFT code, with a cutoff of 570 eV (the middle of a smooth one), 3 × 3 k-points centred on Γ, Gaussian smearing of 0.15 eV extrapolated to zero, and a dipole correction. Spin is collinear, with a free moment. Each site and saddle is converged to 0.03 eV/Å on DFT's own forces, and each saddle's DFT curvature along its path is negative or nearly zero, unless a doubt says otherwise. Forces had an SCF tolerance of 1e-6 eV an atom, which is looser than the default. Each energy had the default, and the program's search for lower electronic states.", "rev-vdW-DF2": "Converged in the same way in the same cell, with a cutoff of 510 eV. r²SCAN+rVV10's points didn't give its barriers, so it had a search of its own, from those paths.", "RPBE": "Converged in the same way in the same cell, with a cutoff of 510 eV. r²SCAN+rVV10's points didn't give its barriers, so it had a search of its own, from those paths.", "search": "The learned potential PET-MAD-S v1.6.0 and then PET-OMat-S v1.0.0, corrected to this case's 151 r²SCAN+rVV10 points, proposed the structures. From 6 unlike places it found 2 sites and traced 2 paths between sites. Exchange with the surface's atoms isn't covered. Every energy here is DFT's, but which sites a saddle joins, and the stability of each point in other directions, rest on that corrected potential. Two uncorrected potentials also relaxed starts on and between the surface's caps, and gave no new low site.", "left_out": "The energies have no zero-point or thermal part, and no spin–orbit coupling. The cell is neutral, and the surface has no defects but those named."}, "known_errors": ["Against 87 measured barriers on flat faces, mostly of metals, r²SCAN+rVV10's median error is 26% (0.08 eV), more often too high than too low, which misses our mark of 20%. Between cases that share an adatom or a substrate and differ by over 0.1 eV, it has the right order in 169 of 186 pairs, with a mean error of 47% of the mean difference. The measurements have errors too, and those of different laboratories sometimes differ severalfold. Only 9 of them aren't on metals (Ge(001), Si(001), TiO2(110), graphene), and there the median error is 31% (0.09 eV), or 26% in PBEsol.", "Against 26 measured adsorption energies of metal atoms, nearly all on metals, r²SCAN+rVV10's median error is 26% (0.53 eV; always guessing the measured median gives 15%), and it binds too strongly in 21. That misses our mark of 10%.", "A harder search from other starts, begun on another potential, was made for 19 random cases of this sort (4 slower ones, on the less symmetric faces above all, had not ended, and may do worse). It changed 1 of 18 barriers by over 0.03 eV (+0.12 eV), and 3 more had a value in only one of the searches. Rearranged structures are only met by chance, and it met one over 0.1 eV below the usual search's lowest in 4 of those cases. In one its lowest site was 0.1 eV (3%) lower.", "Thicker or wider slabs of this sort weren't tried with an adatom."], "meanings": "An adsorption energy is from the clean slab and the free atom, and is negative where the atom binds. A barrier for hopping is the highest saddle on the lowest route that was found from the adatom's lowest site to a copy of it, less that site's energy. A structure counts as rearranged, and not as a site, if an atom of the slab has left its place, or if the adatom lies over 2 Å below where it would touch the slab from above (by covalent radii). Hydrogen isn't counted in that height, and at a site the hydrogens may have turned, and one may have left its atom, by up to 4.2 Å.", "doubts": ["Some of these results are doubtful; see the notes after them."], "energies_eV": {"barrier for hopping, in the easiest direction": {"rev-vdW-DF2": 1.215, "RPBE": 1.065}, "adsorption energy at the search's lowest site, which is only metastable": {"r²SCAN+rVV10": -2.871, "rev-vdW-DF2": -3.27, "RPBE": -2.319}, "adsorption energy in a structure with a surface bond to H opened": {"r²SCAN+rVV10": -3.345, "rev-vdW-DF2": -3.36, "RPBE": -2.611}}, "not_found": ["r²SCAN+rVV10 has no barrier for hopping in the easiest direction, as it didn't converge on a saddle at the top of the path."], "agreement_between_methods": ["The barrier for hopping spans 0.150 eV among these 2 methods, or 13% of their mean size.", "The adsorption energy spans 0.951 eV among these 3 methods, or 34% of their mean size.", "The adsorption energy in a structure with a surface bond to H opened spans 0.749 eV among these 3 methods, or 24% of their mean size.", "They agree on the sign of each energy that more than one of them gives."], "rates_per_second": {"about": "At 25, 100, 250 and 400 °C, for crossing one copy of that saddle from the site that its barrier counts from, by transition-state theory with no tunnelling or recrossing. The prefactors haven't been checked against measurements, and an error of 0.1 eV in a barrier changes a rate 49-fold at 25 °C and 5.6-fold at 400 °C.", "hopping, in the easiest direction": {"prefactor": "6.2e12, 7.8e12, 1.1e13, 1.4e13 (assumed to be kT/h, so these rates may be tenfold off or more)", "rev-vdW-DF2": "1.8e-8, 3.0e-4, 2.2e1, 1.1e4", "RPBE": "6.2e-6, 3.2e-2, 6.0e2, 1.5e5", "fastest_over_slowest": "3.4e2, 1.1e2, 28, 13"}}, "sites_and_saddles_in_r²SCAN+rVV10": {"lowest site": {"nearest_neighbours_A": "3 N at 1.91, 3 H at 2.38, 3 Ti at 2.64", "height_over_the_clean_slab's_outermost_atom_A": -0.14, "most_displaced_atom_of_the_slab": "H, by 0.65 Å", "adatom's_Bader_charge_e": 0.89, "adatom's_Hirshfeld_moment_muB": 3.03, "cell's_moment_muB": 3.29, "change_in_the_work_function_eV": -0.06, "atoms_around_the_adatom_A": "Fe 0.00 0.00 0.00; N 0.88 -1.52 -0.74; N 0.88 1.52 -0.74; N -1.76 0.00 -0.74; H 1.19 -2.06 0.08; H 1.19 2.06 0.08; H -2.38 0.00 0.08; Ti -0.89 1.54 -1.95; Ti 1.78 0.00 -1.95; Ti -0.89 -1.54 -1.95; N 0.00 0.00 -3.14; H 3.49 0.00 0.16; H -1.74 -3.02 0.16; H -1.74 3.02 0.16; N 3.47 0.00 -0.86; N -1.74 -3.00 -0.86; N -1.74 3.01 -0.86; Ti 1.73 -2.99 -1.97; Ti 1.73 2.99 -1.97; Ti -3.45 0.00 -1.97"}, "other site 1": {"energy_over_the_lowest_site_eV": 0.864, "nearest_neighbours_A": "3 N at 2.01, 1 Ti at 2.36", "height_over_the_clean_slab's_outermost_atom_A": 0.17, "most_displaced_atom_of_the_slab": "H, by 0.67 Å", "adatom's_Bader_charge_e": 0.81, "adatom's_Hirshfeld_moment_muB": 3.93, "cell's_moment_muB": 4.5, "change_in_the_work_function_eV": 0.44, "atoms_around_the_adatom_A": "Fe 0.00 0.00 0.00; N -0.86 -1.49 -1.05; N 1.72 0.00 -1.05; N -0.86 1.49 -1.05; Ti 0.00 0.00 -2.36; H -1.19 2.07 -0.28; H -1.19 -2.07 -0.28; H 2.39 0.00 -0.28; H 1.70 -2.94 -0.16; H -3.40 0.00 -0.16; H 1.70 2.94 -0.16; N 1.73 -2.99 -1.18; N -3.46 0.00 -1.18; N 1.73 2.99 -1.18; Ti 0.01 -3.01 -2.27; Ti 2.60 -1.51 -2.27; Ti 2.60 1.51 -2.27; Ti -2.61 -1.49 -2.27; Ti -2.61 1.49 -2.27; Ti 0.01 3.01 -2.27; N 0.86 -1.48 -3.48; N -1.71 0.00 -3.48; N 0.86 1.48 -3.48"}, "structure with a surface bond to H opened": {"found": "Apart from the search, by a relaxation that began with the atom inside such a bond. Here one N–H bond has gone from 1.01 to 3.13 Å, with that H 1.62 Å from the adatom. Any other method relaxed this structure.", "nearest_neighbours_A": "1 H at 1.62, 1 N at 1.90, 2 N at 2.02, 2 H at 2.36, 2 Ti at 2.70, 1 Ti at 2.86", "height_over_the_clean_slab's_outermost_atom_A": 0.04, "most_displaced_atom_of_the_slab": "H, by 2.33 Å, with its neighbours 1 Fe at 1.62 Å", "adatom's_Hirshfeld_moment_muB": 3.52, "atoms_around_the_adatom_A": "Fe 0.00 0.00 0.00; H 0.05 0.00 1.62; N -1.59 0.00 -1.04; N 0.99 -1.48 -0.95; N 0.99 1.48 -0.95; H 1.32 1.95 -0.11; H 1.32 -1.95 -0.11; Ti -0.75 1.50 -2.11; Ti -0.75 -1.50 -2.12; Ti 1.90 0.00 -2.14; N 0.15 0.00 -3.35; H -1.58 -2.97 -0.04; H -1.58 2.97 -0.04; N -1.59 -3.01 -1.05; N -1.59 3.01 -1.05; H 3.58 0.00 -0.03; N 3.60 0.00 -1.04; Ti -3.21 0.00 -2.03; Ti 1.86 2.98 -2.16; Ti 1.86 -2.98 -2.16"}}, "in_the_other_searches": {"rev-vdW-DF2": {"lowest site": {"nearest_neighbours_A": "3 N at 1.88, 3 H at 2.41, 3 Ti at 2.48", "size_of_the_adatom's_moment_muB": 2.08}, "saddle of the easiest hop": {"nearest_neighbours_A": "2 N at 1.89, 1 Ti at 2.29", "size_of_the_adatom's_moment_muB": 2.93}}, "RPBE": {"lowest site": {"nearest_neighbours_A": "3 N at 1.90, 3 H at 2.42, 3 Ti at 2.52", "size_of_the_adatom's_moment_muB": 2.3}, "saddle of the easiest hop": {"nearest_neighbours_A": "1 N at 1.90, 1 N at 1.91, 1 Ti at 2.34", "size_of_the_adatom's_moment_muB": 3.02}}}, "clean_surface": {"work_function_eV": {"r²SCAN+rVV10": 2.51, "rev-vdW-DF2": 2.86, "RPBE": 2.53}, "top_layer's_d_band_centre_from_the_Fermi_level_eV": {"r²SCAN+rVV10": {"Ti": 1.07}}}, "free_atom": {"moment_muB": {"r²SCAN+rVV10": 4.0, "rev-vdW-DF2": 4.0, "RPBE": 4.0}}, "notes_on_the_results": {"doubts": ["The search's lowest site opens no bond of the surface's caps. A separate start, with the atom inside one of the surface's bonds to H, ended with one N–H bond open, 0.47 eV lower in r²SCAN+rVV10. So any barriers are those of a metastable adatom, and the barrier to that reaction wasn't calculated."]}, "run_times": ["r²SCAN+rVV10 relaxation of a clean slab (120 atoms): 717 s on 16 vCPUs (AMD EPYC).", "search for sites and paths on the learned potential PET-MAD-S v1.6.0 (121 atoms): 194 s on 8 vCPUs (Intel Xeon).", "r²SCAN+rVV10 single points that steer the search in the DFT code, 6 runs (121 atoms): 251 to 1,035 s each on 16 vCPUs (AMD EPYC 9755, Intel Xeon).", "search for sites and paths on the learned potential PET-MAD-S v1.6.0, corrected to the DFT points so far (121 atoms): 153 s on 8 vCPUs (Intel Xeon).", "search for sites and paths on the learned potential PET-OMat-S v1.0.0, corrected to the DFT points so far, 21 runs (121 atoms): 132 to 5,655 s each on 8 vCPUs (AMD EPYC, Intel Xeon).", "r²SCAN+rVV10 points that settle a minimum, and its search for lower states, in the DFT code, 8 runs (121 atoms): 1,533 to 3,251 s each on 16 vCPUs (Intel Xeon).", "search for sites and paths on the learned potential PET-OMat-S v1.0.0, corrected to the DFT points so far, 7 runs (121 atoms): 808 to 3,428 s each on 16 vCPUs (AMD EPYC, Intel Xeon).", "r²SCAN+rVV10 points that settle a saddle, and its search for lower states, in the DFT code, 6 runs (121 atoms): 461 to 1,271 s each on 16 vCPUs (AMD EPYC, Intel Xeon).", "search for sites between the caps, on the learned potential PET-MAD-S v1.6.0 (121 atoms): 130 s on 16 vCPUs (AMD EPYC).", "search for sites between the caps, on the learned potential PET-OMAD-S v1.0.0 (121 atoms): 91 s on 16 vCPUs (AMD EPYC).", "r²SCAN+rVV10 points that settle a saddle, and its search for lower states, in the DFT code, 5 runs (121 atoms): 104 to 1,494 s each on one H100.", "r²SCAN+rVV10 single point of a clean slab, with the search for lower states, in the DFT code (120 atoms): 526 s on 16 vCPUs (AMD EPYC).", "r²SCAN+rVV10 states of a free atom in the DFT code (1 atoms): 213 s on 8 vCPUs (AMD EPYC).", "r²SCAN+rVV10 points that settle a minimum, and its search for lower states, in the DFT code, 2 runs (121 atoms): 188 s each on one H100.", "rev-vdW-DF2 relaxation of a clean slab, 2 runs (120 atoms): 29 to 290 s each on 16 vCPUs (AMD EPYC).", "rev-vdW-DF2 points that settle a minimum, and its search for lower states, in the DFT code, 6 runs (121 atoms): 41 to 72 s each on one H100.", "RPBE relaxation of a clean slab, 2 runs (120 atoms): 26 to 281 s each on 16 vCPUs (AMD EPYC).", "RPBE points that settle a minimum, and its search for lower states, in the DFT code, 13 runs (121 atoms): 38 to 213 s each on one H100.", "r²SCAN+rVV10 single points for the adatom's vibrations in the DFT code, 2 runs (121 atoms): 47 to 77 s each on one H100.", "rev-vdW-DF2 single point of a clean slab, with the search for lower states, in the DFT code (120 atoms): 359 s on 16 vCPUs (AMD EPYC).", "rev-vdW-DF2 states of a free atom in the DFT code (1 atoms): 270 s on 8 vCPUs (AMD EPYC).", "rev-vdW-DF2 points that settle a saddle, and its search for lower states, in the DFT code, 2 runs (121 atoms): 74 to 83 s each on one H100.", "RPBE single point of a clean slab, with the search for lower states, in the DFT code (120 atoms): 257 s on 16 vCPUs (AMD EPYC).", "RPBE states of a free atom in the DFT code (1 atoms): 70 s on 8 vCPUs (AMD EPYC).", "RPBE points that settle a saddle, and its search for lower states, in the DFT code, 8 runs (121 atoms): 50 to 112 s each on one H100.", "rev-vdW-DF2 single points that steer the search in the DFT code, 2 runs (121 atoms): 19 to 32 s each on one H100.", "RPBE single points that steer the search in the DFT code, 3 runs (121 atoms): 16 to 19 s each on one H100."]}